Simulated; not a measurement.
{"formula": "Li2CuCo2O6", "space_group": "C2/m", "property": "band gap", "method": {"name": "HSE06, without phonons or spin–orbit coupling", "program": "dft", "known_error": "In our tests on nine magnetic oxides of copper, HSE06's gap was always wider than the measured one, by 1.4 eV on average."}, "notes": ["Whether the gap is direct is judged in the zone of the magnetic cell, which is twice as large as the crystal's primitive cell and folds its bands.", "If this gap lies between the filled and the empty d levels of Co, HSE06 may overstate it, since in pyrite it sets such levels over 1 eV farther apart than GW does (Zhang and Jiang, 2021, Front. Chem. 9, 747972).", "The remaining notes are on the crystal's structure and ground state.", "r²SCAN binds monovalent Cu in oxides too weakly against divalent Cu and the metal, by about 0.1 eV for each Cu atom in our test against measurement. So it makes Cu₂O unstable against CuO and Cu, though the real one is stable.", "r²SCAN+U can choose the wrong magnetic order, or give one to a crystal that really has none."], "caution": "The crystal's structure or ground state is in some doubt; see the notes after the results.", "structure": {"cell": {"a": 4.833, "b": 8.527, "c": 4.993, "beta": 107.81}, "sites": [["Li", "4g", 0, 0.1664, 0], ["Cu", "2c", 0, 0, 0.5], ["Co", "4h", 0, 0.3335, 0.5], ["O", "4i", 0.2577, 0, 0.2931], ["O", "8j", 0.2316, 0.1749, 0.7133]], "relaxed_in": "r²SCAN+U (U = 2.3 eV on Co)", "starting_structure": "a calculated one, made by putting other elements into a structure from the Materials Project or the Crystallography Open Database and relaxing it with the learned potential PET-OMat"}, "values": {"band_gap_eV": 1.37, "gap_type": "indirect", "least_direct_gap_eV": 1.4, "sizes_of_the_largest_moments_within_atomic_spheres_μB": {"Cu": 0.52, "O": 0.14}}, "ground_state": {"method": "r²SCAN+U", "program": "dft", "energy_above_hull_meV_per_atom": 58, "band_gap_eV": 0.55, "magnetic_order": "antiferromagnetic"}, "notes_on_the_results": {"notes": ["The remaining notes are on the crystal's structure and ground state.", "One compound that might be among its lowest competing phases, Cu₅Co₁₉O₃₂ (structure by analogy, space group R3m, with 56 atoms in its primitive cell), went uncalculated, so the energy above the hull may be too low."]}, "run_times": {"this_property": ["HSE06 single point with band energies (22 atoms, 45 k-points, bands at 10 k-points, spin-polarised): 89 s on 16 vCPUs (Intel Xeon)."]}}